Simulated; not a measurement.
{"series": "SiH4* + F* → SiH3* + HF* on tetragonal MoSi₂(112)", "what_changes": "the layer that covers the face", "about": "These values are gathered from the members' own records, and the series may have further members that aren't given here. A pair of members is compared in the methods that have both. The methods disagree on it if two put it in opposite orders, each by more than any stated margin, and it's otherwise too close to tell if one is within that margin. Signs are counted likewise. A percentage is null where the mean size is within the margin. Agreement between methods doesn't show that they're right.", "quantities": [{"quantity": "the top above the reactants, in eV", "methods_and_checks": ["Plane-wave PAW DFT. rev-vdW-DF2 made the structures and vibrations, from starts that learned potentials proposed, and r²SCAN+rVV10, optB88-vdW and RPBE are single points on those structures. optB88-vdW is close kin to rev-vdW-DF2, so their agreement shows little. RPBE has no dispersion, so it binds large fragments too weakly, to the slab and to each other. A star marks what is adsorbed. Energies are electronic, with no zero-point energy unless they say so. PET-MAD ran with D3 dispersion. A covered cell keeps its whole layer, and no barrier to getting through that is counted. Against 15 barriers of small molecules on Ru, Rh, Ir and NiAl, derived from measurements (three are those of functionals that match molecular beams, one of them RPBE), the mean absolute error was 0.41 eV (46% of the mean size) in rev-vdW-DF2, 0.50 (55%) in r²SCAN+rVV10, 0.35 (39%) in optB88-vdW and 0.16 (18%) in RPBE. On average rev-vdW-DF2 put the 7 from the gas 0.56 eV (77%) too low, the 5 splittings on the surface 0.29 eV (31%) too low and the 3 recombinations 0.28 eV (22%) too high. In rev-vdW-DF2, 29 differences between them of over 0.2 eV (0.87 on average) were 58% off, and 86% had the right sign. So rev-vdW-DF2 missed our pass mark (0.2 eV and 25%, with differences under 50% off and 85% right in sign). RPBE met it. Trends between faces are barely tested. No measured case had a halogen, a precursor or a large ligand, or was on Mo or a silicide. That check is of clean faces. Among spectators only two values were checked, water's binding among O on Ru and CO's barrier to burning among O on Rh (with 0.44 of a layer, against the measured 0.5), and the mean absolute error was 0.18 eV (20% of the mean size) in rev-vdW-DF2, 0.33 (37%) in r²SCAN+rVV10, 0.18 (21%) in optB88-vdW and 0.27 (30%) in RPBE. These are too few for a pass."], "members": [{"member": "none", "rev-vdW-DF2": 1.93, "r²SCAN+rVV10": 2.02, "optB88-vdW": 2.05, "RPBE": 2.05}, {"member": "F*, 12 in the cell, or 9.7 a nm²", "note": "Its own record lists doubts. ", "rev-vdW-DF2": 2.34, "r²SCAN+rVV10": 2.42, "optB88-vdW": 2.42, "RPBE": 2.43}], "agreement": {"margin": 0.05, "all methods but RPBE": {"on_each_member's_sign": {"agree": 2, "disagree": 0}, "on_each_pair's_order": {"agree": 1, "disagree": 0}}, "all methods": {"on_each_member's_sign": {"agree": 2, "disagree": 0}, "on_each_pair's_order": {"agree": 1, "disagree": 0}}, "r²SCAN+rVV10 against rev-vdW-DF2": {"on_each_member's_sign": {"agree": 2, "disagree": 0}, "on_each_pair's_order": {"agree": 1, "disagree": 0}, "mean_difference": 0.085, "mean_absolute_difference_as_percent_of_the_mean_size": 4.0, "mean_absolute_difference_in_changes_between_members_as_percent_of_their_mean_size": 2.4}, "optB88-vdW against rev-vdW-DF2": {"on_each_member's_sign": {"agree": 2, "disagree": 0}, "on_each_pair's_order": {"agree": 1, "disagree": 0}, "mean_difference": 0.1, "mean_absolute_difference_as_percent_of_the_mean_size": 4.7, "mean_absolute_difference_in_changes_between_members_as_percent_of_their_mean_size": 9.8}, "RPBE against rev-vdW-DF2": {"on_each_member's_sign": {"agree": 2, "disagree": 0}, "on_each_pair's_order": {"agree": 1, "disagree": 0}, "mean_difference": 0.105, "mean_absolute_difference_as_percent_of_the_mean_size": 4.9, "mean_absolute_difference_in_changes_between_members_as_percent_of_their_mean_size": 7.3}}}]}